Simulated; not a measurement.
{"formula": "Mn2CuSnGe", "space_group": "Pmma", "property": "relaxed structure and formation energy", "method": {"name": "r²SCAN", "program": "dft", "known_error": "On magnetic metals in our tests, it missed measured formation enthalpies by 0.08 eV per atom and volumes by 2% on average. Its competing phases and elements may have used any of our builds. Put on one zero, their energies agreed within 0.13 meV per atom in nine of ten, but about one magnetic run in fifty ended in another state."}, "notes": ["A learned potential took the relaxation's first steps, and DFT finished it. No distortion of lower symmetry was looked for, except any that an order of spins or orbitals brings, so the crystal may be unstable against one.", "The values with spin–orbit coupling rest on a further run, with no atom moved and the spins started along c. All the others leave it out.", "The hull is built from a list of measured and predicted phases of these elements, in the same method. Most of those were relaxed by a learned potential and then loosely by DFT, which in a few left the potential's cell as it was.", "In our tests the cohesive energies of 22 transition metals missed by 0.4 eV per atom on average, and a compound carries its elements' errors in proportion.", "The states at the Fermi level are averaged over about 0.1 eV.", "A label such as Mn1 counts that element's sites, in the structure's order.", "Our list of phases has no other structure of this formula, so none was compared.", "r²SCAN puts grey tin, the reference for Sn, about 0.1 eV per atom too far below white tin, the metal (against the real difference in Mehl et al., arXiv:2010.07168). So a metal's formation energy can be about 0.1 eV too high for each Sn atom, as our fit to measured intermetallics also finds, with a wide scatter. That changes its energy above the hull only where elemental Sn is a competing phase.", "r²SCAN can give a metal moments that are too large, or that the real one lacks, and can choose the wrong order.", "r²SCAN's large moments on Mn made several metals' volumes over 5% too large in our tests."], "values": {"formation_energy_eV_per_atom": -0.047, "energy_above_hull_meV_per_atom": 75, "cohesive_energy_eV_per_atom": 3.55, "band_gap_eV": 0.0, "states_at_fermi_level_per_eV_per_atom": 0.4, "unenhanced_sommerfeld_coefficient_mJ_per_K2_per_mol_of_atoms": 0.94, "density_g_per_cm3": 7.54, "volume_Å3_per_atom": 16.06, "magnetic_order": "antiferromagnetic", "kind_of_order_is_decided_in_this_method": true, "net_moment_μB_per_formula_unit": 0.0, "formation_energy_with_spin_orbit_eV_per_atom": -0.046, "band_gap_with_spin_orbit_eV": 0.0, "states_at_fermi_level_with_spin_orbit_per_eV_per_atom": 0.4, "dimensions_of_bonding": 3, "is_polar": false, "nearest_neighbours_Å": {"Mn–Ge": 2.39, "Cu–Cu": 2.58, "Mn–Sn": 2.72}, "neighbours": {"Mn1": "2 Ge at 2.49 Å, 4 Mn (2 at 2.58 and 2 at 2.91 Å) and 4 Sn at 2.72 Å", "Mn2": "3 Ge (1 at 2.39 and 2 at 2.62 Å), 4 Cu at 2.71 Å, 2 Sn at 2.73 Å and 2 Mn at 2.91 Å", "Cu": "2 Cu at 2.58 Å, 4 Mn at 2.71 Å, 2 Sn at 2.89 Å and 4 Ge at 2.91 Å", "Sn": "6 Mn (4 at 2.72 and 2 at 2.73 Å), 2 Cu at 2.89 Å and 2 Sn at 3.24 Å", "Ge": "5 Mn (1 at 2.39, 2 at 2.49 and 2 at 2.62 Å) and 4 Cu at 2.91 Å"}, "shortest_distances_of_other_pairs_Å": {"Sn–Ge": 3.57, "Ge–Ge": 3.86}, "lowest_mixture_of_other_formulas": [{"formula": "MnCuSn", "space_group": "F-43m", "share_of_atoms": 0.36, "formation_energy_eV_per_atom": -0.088, "structure_is_from": "our own calculations"}, {"formula": "Mn5Ge3", "space_group": "P6_3/mcm", "share_of_atoms": 0.32, "formation_energy_eV_per_atom": -0.193, "structure_is_from": "the Materials Project"}, {"formula": "MnCuGe", "space_group": "P4/nmm", "share_of_atoms": 0.24, "formation_energy_eV_per_atom": -0.119, "structure_is_from": "our own calculations"}, {"formula": "Sn", "share_of_atoms": 0.08}], "energy_above_that_mixture_meV_per_atom": 75}, "structure": {"cell": {"a": 5.159, "b": 4.367, "c": 7.129}, "sites": [["Mn", "2a", 0, 0, 0], ["Mn", "2e", 0.25, 0, 0.3662], ["Cu", "2d", 0, 0.5, 0.5], ["Sn", "2f", 0.25, 0.5, 0.1374], ["Ge", "2e", 0.25, 0, 0.7013]], "relaxed_in": "r²SCAN", "before_relaxation": {"source": "a calculated one, made by putting other elements into a structure from the Materials Project or the Crystallography Open Database and relaxing it with the learned potential PET-OMat", "space_group": "Pmma", "cell": {"a": 5.043, "b": 4.375, "c": 6.886}, "sites": [["Mn", "2a", 0, 0, 0], ["Mn", "2e", 0.25, 0, 0.3524], ["Cu", "2d", 0, 0.5, 0.5], ["Sn", "2f", 0.25, 0.5, 0.1314], ["Ge", "2e", 0.25, 0, 0.6987]]}}, "notes_on_the_results": {"notes": ["The formation energy is relative to antiferromagnetic δ-Mn (lower in r²SCAN than its usual form), fcc Cu, grey Sn and diamond Ge."]}, "run_times": {"relaxation_and_ground_state": ["The learned potential PET-OMat, first guess at the structure, which DFT may not use (10 atoms): 9 s on 4 vCPUs (Intel Xeon).", "r²SCAN single point, 5 runs (10 atoms, spin-polarised): from 12 s (72 k-points) to 34 s (280 k-points, light settings) on 4 vCPUs (AMD EPYC), summing to 1.9 min.", "r²SCAN single point, 15 runs (spin-polarised): from 13 s (10 atoms, 280 k-points, light settings) to 45 s (20 atoms, 288 k-points) on 16 vCPUs (AMD EPYC), summing to 5.3 min.", "r²SCAN relaxation, 3 runs (spin-polarised): from 17 s (10 atoms, 240 k-points, 6 steps) to 63 s (20 atoms, 120 k-points, 7 steps) on 16 vCPUs (AMD EPYC), summing to 1.9 min.", "r²SCAN single point with band energies (20 atoms, 288 k-points, bands at 162 k-points, spin-polarised): 83 s on 16 vCPUs (AMD EPYC).", "r²SCAN single point with density of states (20 atoms, 72 k-points, 576-point k-mesh for the density of states, spin-polarised): 40 s on 16 vCPUs (AMD EPYC).", "r²SCAN+SOC single point with density of states (20 atoms, 72 k-points, 576-point k-mesh for the density of states): 2.0 min on 16 vCPUs (AMD EPYC).", "Together these used 3.1 vCPU-hours."]}}